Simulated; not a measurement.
{"formula": "HfIrZn", "space_group": "Cmcm", "property": "Bader charges", "method": {"name": "r²SCAN, with Bader's analysis of the density", "program": "our DFT code", "known_error": "In our tests on over 100 crystals, our DFT code's and VASP's mean charges of an element differed by 0.01 e in the median, and by about 0.3 e at most, in perchlorates, where our DFT code's match a calculation with all the electrons."}, "notes": ["A Bader charge is not an oxidation state: in a salt it's usually smaller, and in an alloy it also counts how the atoms share the space.", "Our own script averages the atoms' charges, and gives any maximum of the density on a bond between two like atoms of a non-metal or metalloid to those atoms.", "Electrons between the atoms, as in an electride, count as an atom's unless the density has a maximum there.", "The values leave out spin–orbit coupling."], "values": {"mean_charges_e": {"Hf": 1.77, "Ir": -1.91, "Zn": 0.14}, "mean_basin_volumes_Å3": {"Hf": 13.4, "Ir": 23.8, "Zn": 13.0}}, "structure": {"cell": {"a": 4.207, "b": 9.242, "c": 5.162}, "sites": [["Hf", "4c", 0, 0.2849, 0.25], ["Ir", "4c", 0, 0.6004, 0.25], ["Zn", "4a", 0, 0, 0]], "relaxed_in": "r²SCAN", "starting_structure": "a calculated one from the Open Quantum Materials Database"}, "ground_state": {"method": "r²SCAN", "program": "our DFT code", "energy_above_hull_meV_per_atom": 0, "magnetic_order": "none"}, "run_times": {"this_property": ["Our DFT code, r²SCAN single point with Bader charges (6 atoms, 960 k-points): 37 s on 4 vCPUs (AMD EPYC)."]}}